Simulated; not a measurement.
{"formula": "PdInGa2", "space_group": "Cmcm", "property": "Bader charges", "method": {"name": "r²SCAN, with Bader's analysis of the density", "program": "our DFT code", "known_error": "In our tests on over 100 crystals, our DFT code's and VASP's mean charges of an element differed by 0.01 e in the median, and by about 0.3 e at most, in perchlorates, where our DFT code's match a calculation with all the electrons."}, "notes": ["A Bader charge is not an oxidation state: in a salt it's usually smaller, and in an alloy it also counts how the atoms share the space.", "Our own script averages the atoms' charges, and gives any maximum of the density on a bond between two like atoms of a non-metal or metalloid to those atoms.", "Electrons between the atoms, as in an electride, count as an atom's unless the density has a maximum there."], "structure": {"cell": {"a": 3.882, "b": 9.222, "c": 8.08}, "sites": [["Pd", "4c", 0, 0.2118, 0.25], ["In", "4c", 0, 0.9261, 0.25], ["Ga", "8f", 0, 0.359, 0.5398]], "relaxed_in": "r²SCAN", "starting_structure": "a calculated one from the Alexandria database"}, "values": {"mean_charges_e": {"Pd": -0.9, "In": 0.57, "Ga": 0.16}, "mean_basin_volumes_Å3": {"Pd": 19.5, "In": 19.2, "Ga": 16.8}}, "ground_state": {"method": "r²SCAN", "program": "our DFT code", "energy_above_hull_meV_per_atom": 39, "magnetic_order": "none"}, "run_times": {"this_property": ["Our DFT code, r²SCAN single point with Bader charges (8 atoms, 640 k-points): 32 s on 4 vCPUs (AMD EPYC)."]}}